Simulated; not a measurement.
{"film": "amorphous SiO₂ of ordinary density, built by bond switching", "guest": "Ca", "method": "Plane-wave PAW DFT in our DFT code, at Γ, in fixed periodic cells with one added atom of the guest. Many starts were proposed by a learned potential, and r²SCAN found every structure here, with a cutoff of 330 eV, coarse grids and a held total spin. Energies are single points at those structures, with a free spin and the program's search for lower electronic states, in r²SCAN, r²SCAN+rVV10 and PBEsol at 570 eV, and in HSE06 and DD-PBE0 at 510 eV. (The cutoffs are smooth, and the program's warnings quote their upper ends, 10% higher.) Another method may prefer another site, spin or path than r²SCAN's. DD-PBE0 is PBE0 with 1/ε∞ of exact exchange, here 0.47. A full shell with a wide gap was tested for a magnetic state only in r²SCAN. There is no spin–orbit coupling, and no thermal or zero-point term. A cell's highest filled and lowest empty Kohn–Sham levels are given where they lie at the guest, shifted for its images, which can put them outside the gap.", "cells": "The film is modelled by 5 periodic cells, with no surface, which were chosen from 12 for a low energy and a wide gap. Each was built from chosen groups, with no dangling bond, by Wooten, Winer and Weaire's bond switching on our own rough springs, at a chosen 2.2 g/cm³, so its chemistry is assumed, and a deposited film has more defects. The learned potential PET-MAD-S 1.6 then relaxed each, with or without a brief anneal, and kept whichever of 50 or more local disturbances lowered it, and r²SCAN+rVV10 relaxed it to zero stress. This record uses 2 of them.", "check_against_measurements": "We found no measured energy of solution or charge level to check these against. Ten ions' bonds in silica, two silicate glasses and As₂Se₃ were a mean of 3.7% from those in X-ray absorption, and mostly too long, which missed our mark of 3%. The measured ions have compensating charges nearby, which these lack, and six are in a glass of another composition.", "known_errors": "Cells scatter by a median 0.14 eV, and in 10 trials another seed's first search moved the stablest energy by a mean of 0.15 eV (each about 6% of a typical one), and at worst by 0.65 eV. In cells four times as large, 9 energies at charge +1 moved by a mean of 0.02 eV (about 1%), 16 at +2 by 0.10 eV (2%), and 10 at higher charges by 0.25 eV (5%), and at worst by 0.53 eV. About a tenth of charged sites have a potential that is centred away from the guest, and can be further off. VASP's r²SCAN, at the same structures, differed from 21 energies of solution by a mean of 0.04 eV (1.5%). A search twice as hard found a site over 0.1 eV lower for 16 of 81 charges, and ended that much higher for 3. Real films have rarer and deeper sites, and other defects, than a few small cells do, and their density may differ.", "film_alone": {"atoms_in_a_cell": {"Si": 36, "O": 72}, "density_g_per_cm3": 2.27, "r²SCAN_permittivity_at_Γ_as_a_median_of_three_cells": {"static": 3.81, "optical": 2.13}, "gap_at_Γ_eV": {"r²SCAN": 6.45, "r²SCAN+rVV10": 6.32, "PBEsol": 5.72, "HSE06": 7.55, "DD-PBE0": 10.63}}, "definitions": "An energy of solution is that of moving one atom from its own crystal (fcc Ca, relaxed in each semilocal method on a dense mesh), or from the vacuum, to the lowest site found in a cell. Any electrons go to or from the middle of that method's gap. A real contact sets another Fermi level, and each eV higher adds the charge × 1 eV, so a negative energy needn't mean that the metal dissolves. A charge is the whole cell's, and needn't be the guest's oxidation state. Its images are corrected by Kumagai and Oba's scheme. Charges from 0 to +2 were tried. A learned potential relaxed over 100 starts in a cell, in its voids and its bonds, and at each charge r²SCAN relaxed the lowest few and some others. In cell 1 r²SCAN also started from low sites found there for Na. The guest replaces no atom, so a slow reaction with the film could end lower. A charge has values only if r²SCAN leaves no loose electron, hole or spin in the film in at least half of the cells, though the film's own bonds may take up or give a pair of electrons. A level under 0 or over the gap lies in a band. Two of the film's atoms count as bonded up to 0.33 Å over their covalent radii's sum, unless both are Si, Ge, B or P and they share two or more N, O or C neighbours. A bond is listed as broken or made only if their distance also changes by over 0.5 Å, and a metal's contacts with metals, Si or Ge aren't listed.", "stablest_charge_at_mid-gap": {"r²SCAN": "+2", "r²SCAN+rVV10": "+2", "PBEsol": "+2", "HSE06": "+2", "DD-PBE0": "+2"}, "its_mean_energy_of_solution_eV": {"from_its_crystal": {"r²SCAN": -1.91, "r²SCAN+rVV10": -2.17, "PBEsol": -1.78}, "from_the_free_atom": {"r²SCAN": -4.02, "r²SCAN+rVV10": -4.41, "PBEsol": -3.89, "HSE06": -4.08, "DD-PBE0": -4.89}}, "mean_charge_levels_over_the_valence_edge_eV": {"r²SCAN": {"+2/0": 3.84}, "r²SCAN+rVV10": {"+2/0": 3.83}, "PBEsol": {"+2/0": 3.4}, "HSE06": {"+2/0": 4.7}, "DD-PBE0": {"+2/0": 6.73}}, "methods_agree_on": {"the_stablest_charge": true, "the_sign_from_its_crystal": true, "the_sign_from_the_free_atom": true}, "by_charge": {"0": {"mean_from_its_crystal_eV": {"r²SCAN": -0.68, "r²SCAN+rVV10": -0.83, "PBEsol": -0.7}, "mean_from_the_free_atom_eV": {"r²SCAN": -2.79, "r²SCAN+rVV10": -3.07, "PBEsol": -2.81, "HSE06": -2.23, "DD-PBE0": -2.05}, "r²SCAN_lowest_sites": {"cell 1": {"from_its_crystal_eV": -0.45, "film's_bonds_changed": {"broken": {"Si–O": 1}}, "neighbours_Å": "O 2.09, O 2.31, O 2.34, O 2.49, O 2.50, O 2.59", "guest's_Bader_charge_e": 1.63, "cell's_moment_μB": 0, "highest_filled_level": {"over_the_film's_valence_edge_eV": 3.25, "share_on_the_guest": 0.01}, "atoms_within_3.6_Å_of_the_guest_xyz": "O 1.06 1.13 1.41; O 2.01 -0.13 -1.13; O 0.72 -2.17 -0.51; O -1.71 0.02 1.80; O 0.32 1.69 -1.83; O -2.54 0.00 -0.51; Si 1.89 1.19 -2.03; Si -2.90 -0.69 0.94; Si 1.05 0.86 2.95; Si 2.33 -1.87 -1.31; O -0.47 -2.47 2.37; Si -0.27 -3.37 -0.85; O -1.52 -2.72 -1.68"}, "cell 2": {"from_its_crystal_eV": -0.91, "film's_bonds_changed": {"broken": {"Si–O": 1}}, "neighbours_Å": "O 2.09, O 2.57, O 2.62, O 2.75, O 2.75, Si 2.88", "guest's_Bader_charge_e": 1.58, "cell's_moment_μB": 0, "highest_filled_level": {"over_the_film's_valence_edge_eV": 3.38, "share_on_the_guest": 0.14}, "atoms_within_3.6_Å_of_the_guest_xyz": "O -0.39 -0.66 -1.94; O 2.31 0.95 -0.61; O -0.74 2.48 0.43; O -2.23 -1.57 0.37; O -1.26 0.90 2.28; Si 2.10 -1.97 -0.17; O 0.56 2.50 -1.77; O -0.34 -2.71 1.73; Si -1.69 2.40 1.75; Si -0.68 3.25 -1.02; Si 2.14 2.38 -1.37; Si -1.30 -1.58 -2.83; Si -1.92 -2.40 1.75"}}}, "+1": {"mean_from_its_crystal_eV": {"r²SCAN": -0.88, "r²SCAN+rVV10": -1.12, "PBEsol": -0.71}, "mean_from_the_free_atom_eV": {"r²SCAN": -2.99, "r²SCAN+rVV10": -3.36, "PBEsol": -2.81, "HSE06": -2.63, "DD-PBE0": -2.91}, "r²SCAN_lowest_sites": {"cell 1": {"from_its_crystal_eV": -0.49, "charge_correction_in_that_eV": 0.5, "film's_bonds_changed": "none", "neighbours_Å": "O 2.49, O 2.56, O 2.70, O 2.75, O 2.89", "guest's_Bader_charge_e": 1.23, "cell's_moment_μB": 1.0, "guest's_Hirshfeld_moment_μB": 0.53, "highest_filled_level": {"over_the_film's_valence_edge_eV": 4.59, "share_on_the_guest": 0.47}, "atoms_within_3.6_Å_of_the_guest_xyz": "O 2.19 0.34 -1.13; O -1.31 -1.98 -0.94; O 0.01 2.60 -0.74; O 1.12 -2.48 -0.41; O -1.19 2.22 1.42; O 0.87 -0.68 -3.12; Si -0.12 -3.08 -1.28; Si -1.35 3.06 0.05; O 2.44 -1.73 1.71; O 2.86 1.74 0.95; Si 3.07 1.66 -0.64; Si 2.37 -0.29 -2.65"}, "cell 2": {"from_its_crystal_eV": -1.28, "charge_correction_in_that_eV": 0.45, "film's_bonds_changed": {"broken": {"Si–O": 1}}, "neighbours_Å": "O 2.06, O 2.53, O 2.63, O 2.63, O 2.64, O 2.77", "guest's_Bader_charge_e": 1.67, "cell's_moment_μB": 1.0, "guest's_Hirshfeld_moment_μB": 0.01, "highest_filled_level": {"over_the_film's_valence_edge_eV": 1.52, "share_on_the_guest": 0.0}, "lowest_empty_level": {"over_the_film's_valence_edge_eV": 4.24, "share_on_the_guest": 0.01}, "atoms_within_3.6_Å_of_the_guest_xyz": "O -0.43 -0.73 -1.88; O 2.06 1.12 -0.96; O -0.74 -2.23 1.18; O 1.52 -2.13 0.33; O -1.41 1.03 1.98; O -0.89 2.63 0.12; O -2.78 -1.17 0.16; Si 0.37 -3.27 0.63; Si -2.34 -2.08 1.42; Si -1.87 2.52 1.41; O 0.36 2.76 -2.13; Si -1.38 -1.30 -3.00; Si 3.49 0.56 -0.35"}}}, "+2": {"mean_from_its_crystal_eV": {"r²SCAN": -1.91, "r²SCAN+rVV10": -2.17, "PBEsol": -1.78}, "mean_from_the_free_atom_eV": {"r²SCAN": -4.02, "r²SCAN+rVV10": -4.41, "PBEsol": -3.89, "HSE06": -4.08, "DD-PBE0": -4.89}, "r²SCAN_lowest_sites": {"cell 1": {"from_its_crystal_eV": -1.89, "charge_correction_in_that_eV": 1.77, "film's_bonds_changed": "none", "neighbours_Å": "O 2.35, O 2.37, O 2.41, O 2.59, O 2.62", "guest's_Bader_charge_e": 1.72, "cell's_moment_μB": 0, "lowest_empty_level": {"over_the_film's_valence_edge_eV": 4.31, "share_on_the_guest": 0.36}, "atoms_within_3.6_Å_of_the_guest_xyz": "O 0.49 2.11 0.90; O 1.35 -1.18 -1.56; O -1.65 0.19 -1.75; O -0.78 -2.42 0.46; O 2.59 -0.10 0.37; O -2.13 2.17 0.86; Si 2.91 -0.84 -1.07; O -0.39 2.41 -2.12; Si -0.84 2.62 1.74; Si -2.20 -1.30 -2.26; Si 0.68 -2.46 -2.42; Si -1.61 1.54 -2.73; O -0.86 -2.09 -2.71; Si 0.43 -3.56 0.28"}, "cell 2": {"from_its_crystal_eV": -1.94, "charge_correction_in_that_eV": 1.76, "film's_bonds_changed": "none", "neighbours_Å": "O 2.39, O 2.40, O 2.42, O 2.48, O 2.54, O 2.68", "guest's_Bader_charge_e": 1.7, "cell's_moment_μB": 0, "atoms_within_3.6_Å_of_the_guest_xyz": "O 2.17 0.51 -0.85; O -0.72 2.09 0.94; O -0.41 -2.36 0.40; O 0.32 0.05 -2.46; O 1.91 -1.50 0.74; O 1.59 1.37 1.67; O -2.81 1.15 0.05; Si -2.23 1.62 1.47; Si 3.08 -0.52 0.10; O -2.01 0.30 2.38; Si 1.91 0.51 -2.49; Si 0.52 2.58 1.88; Si 1.06 -2.91 0.95; Si -1.91 -2.98 0.02"}}}}, "run_times": ["the guest's starting places, by geometry alone, 2 runs: 16 to 17 s each on 4 vCPUs (Intel Xeon).", "relaxations with a learned potential, and not DFT, 12 runs (109 atoms): 6 to 40 s each on one shared H100.", "relaxations at each charge, in r²SCAN at the searches' cutoff, in our DFT code, 2 runs (109 atoms): 986 to 1,674 s each on 8 vCPUs (AMD EPYC, Intel Xeon).", "relaxations at each charge, in r²SCAN at the searches' cutoff, in our DFT code, 3 runs (109 atoms): 41 to 75 s each on 4 vCPUs (AMD EPYC 9755).", "single points in r²SCAN, then r²SCAN+rVV10, then PBEsol, with the search for lower states, in our DFT code, 8 runs (108 to 109 atoms): 51 to 442 s each on 8 vCPUs (AMD EPYC, Intel Xeon).", "single points in HSE06, then DD-PBE0, with the search for lower states, in our DFT code, 2 runs (108 atoms): 14 to 21 s each on one H200.", "relaxations of the film with the guest taken out, in r²SCAN at the searches' cutoff, in our DFT code, 2 runs (108 atoms): 282 to 593 s each on 4 vCPUs (Intel Xeon).", "single points in HSE06, then DD-PBE0, with the search for lower states, in our DFT code, 6 runs (109 atoms): 15 to 25 s each on one H100.", "the free atom in r²SCAN, in our DFT code (1 atoms): 54 s on 8 vCPUs (AMD EPYC).", "the free atom in r²SCAN+rVV10, in our DFT code (1 atoms): 56 s on 8 vCPUs (AMD EPYC).", "the free atom in PBEsol, in our DFT code (1 atoms): 7 s on 8 vCPUs (AMD EPYC).", "the free atom in HSE06, in our DFT code (1 atoms): 33 s on 8 vCPUs (AMD EPYC).", "the free atom in DD-PBE0, in our DFT code (1 atoms): 41 s on 8 vCPUs (AMD EPYC).", "the guest's own crystal, relaxed in r²SCAN, in our DFT code (1 atoms): 35 s on 8 vCPUs (AMD EPYC).", "the guest's own crystal, relaxed in r²SCAN+rVV10, in our DFT code (1 atoms): 47 s on 8 vCPUs (AMD EPYC).", "the guest's own crystal, relaxed in PBEsol, in our DFT code (1 atoms): 14 s on 8 vCPUs (AMD EPYC)."]}